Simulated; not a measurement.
{"formula": "Ba3ZnPtO6", "space_group": "R-3c", "property": "point defect", "of": {"defect": "Zn vacancy"}, "method": {"name": "DD-RSH-CAM supercell at one k-point, with the atoms held where r²SCAN left them after a search in PBEsol, and corrected for its size", "program": "VASP 6.6.1, with our DFT code for the band gap and the permittivities, and pydefect 0.10.1 for the correction"}, "notes": ["Charges from +2 to −2 were calculated, in a supercell of 66 atoms whose images lie 10.1 Å apart. There, at one mean-value k-point, away from Γ, VASP relaxed 28 defect structures with PBEsol, and then, with r²SCAN, the best at each charge that the defect held. A relaxation stops, often at its first step in the second functional, once it is predicted to gain under 4 meV more in the first or 8 meV in the second, and that gain is counted. One that runs out of steps may have up to 50 meV left. The size correction (after Kumagai and Oba) uses a static permittivity of 15.1 to 15.2 by axis.", "At a charge of 0 or above, the vacancy's holes can bond the anions around it in many ways. So further starting structures brought those anions together, or moved one towards the empty site. The most promising new structures, if any, were also relaxed in r²SCAN, and count where it finds them clearly lower. A still lower one isn't ruled out.", "Each charge's spin was chosen at a k-point that splits degenerate levels, and in PBEsol unless another came close there, so a higher one may be the true one.", "The remaining notes are on the crystal's structure and ground state.", "In our tests on compounds of Rh, Ir, Pd, Pt or Au with oxygen or a halogen, the gap in r²SCAN was typically 30 to 50% narrower than HSE06's, which may itself be too wide.", "With spin–orbit coupling a gap in r²SCAN is usually too narrow, so it needn't be nearer the real one than the gap without."], "caution": "Some of these results are doubtful; see the notes after them.", "values": {"host_band_gap_eV": 5.54, "stable_charges": [1, 0, -1, -2], "further_charges_may_be_stable": true, "transition_levels": [{"charges": "+1/0", "above_valence_band_eV": 0.67, "below_conduction_band_eV": 4.87}, {"charges": "0/-1", "above_valence_band_eV": 1.42, "below_conduction_band_eV": 4.12}, {"charges": "-1/-2", "above_valence_band_eV": 1.75, "below_conduction_band_eV": 3.79}]}, "structure": {"cell": {"a": 10.118, "c": 11.49}, "sites": [["Ba", "18e", 0.3621, 0, 0.25], ["Zn", "6a", 0, 0, 0.25], ["Pt", "6b", 0, 0, 0], ["O", "36f", 0.0161, 0.1619, 0.3856]], "relaxed_in": "r²SCAN", "starting_structure": "a guess, made by putting other elements into another crystal's structure, and relaxing or resizing it with learned potentials"}, "ground_state": {"method": "r²SCAN", "program": "our DFT code", "energy_above_hull_meV_per_atom": 0, "magnetic_order": "none"}, "notes_on_the_results": {"notes": ["VASP then ran DD-RSH-CAM on six of the defect's structures and on the perfect cell, with the atoms held. Those are the states that were stable in r²SCAN or might become so, and the hybrid hasn't tested any other charge. The valence-band top is the perfect cell's highest level, moved by r²SCAN's step from its k-point to the true top, and the gap of 5.5 eV is DD-RSH-CAM's by our DFT code. These values leave out spin–orbit coupling, which narrows the ground state's gap by 0.10 eV. DD-RSH-CAM's share of exact exchange falls from 100% at short range to 21% at long range, which is the inverse of the crystal's electronic permittivity, and is half way between at 0.3 Å. Where a band edge is made of d levels whose shell isn't full, DD-RSH-CAM's gap can be far too wide: by 1 to 3 eV in the monoxides from MnO to NiO (Liu et al., 2020, J. Phys.: Condens. Matter 32, 015502). In our tests it is 0.7 eV too wide in TiO₂, whose shell is empty, and in LiCoO₂, whose cobalt has no moment, it is 6.5 eV where HSE06 gives 4.2.", "As the Fermi level rises through the gap, the defect's charge goes from +1 to 0, then −1, then −2. (+1/0) lies 0.67 eV above the valence-band top and 4.87 eV below the conduction-band bottom. (0/−1) lies 1.42 eV above the valence-band top and 4.12 eV below the conduction-band bottom. (−1/−2) lies 1.75 eV above the valence-band top and 3.79 eV below the conduction-band bottom.", "Counting from the valence-band top, the study from r²SCAN's energies, in HSE06's gap of 4.3 eV, has (0/−1) at 1.06 eV; (−1/−2) at 1.43 eV. That puts (0/−1) 3.25 eV and (−1/−2) 2.88 eV below HSE06's conduction-band bottom.", "At a charge of −2, its 6 nearest O (at first 2.21 Å away) move about 0.25 Å outwards. At a charge of −1, with one unpaired electron and 90% of the atoms' spin on two O and one Pt, its 6 nearest O (at first 2.21 Å away) move about 0.2 Å outwards. At a charge of 0, with two unpaired electrons and 69% of the atoms' spin on two O, its 6 nearest O (at first 2.21 Å away) move about 0.2 Å outwards. At a charge of +1, with one unpaired electron and 66% of the atoms' spin on one O, its 6 nearest O (at first 2.21 Å away) move by up to 0.3 Å outwards and 0.5 Å inwards, and two O have formed a bond of 1.48 Å.", "At a charge of +2, DD-RSH-CAM leaves a force of 1.3 eV/Å, net of any in the perfect cell, on an atom of a localised state that misses being stable by 0.33 eV, so that state might gain up to some tenths of an eV by relaxing.", "The study in r²SCAN has these doubts, which the hybrid hasn't tested. With the Fermi level at the conduction-band bottom, Pt on Zn's site and a distant vacancy of Pt together cost 5.0 eV less, so there this vacancy may turn into such a pair.", "In the study in r²SCAN, the last hole at a charge of +1 is bound hardly more deeply, if at all, than one that traps itself in the perfect crystal, which gains 0.35 eV with its self-interaction avoided. So it may belong or pass to the host, and that charge may not be stable."], "on_the_method": {"known_error": "This sort of defect wasn't checked systematically, but donors' levels deeper than 0.1 eV were 0.4 eV from measured ones on average, and anion vacancies' 0.2 eV."}}, "run_times": {"this_property": ["Our DFT code, r²SCAN DFPT permittivity and Born charges with their ground state (22 atoms, 32 k-points, further k-points of its own for the field's response): 16 s on 16 vCPUs (AMD EPYC).", "Our DFT code, RPA@r²SCAN dielectric matrix at one q-point with its ground state (22 atoms, 4 k-points, 1,417 empty bands, 150 eV screening cutoff): 77 s on 16 vCPUs (Intel Xeon).", "Our DFT code, DD-RSH-CAM single point (22 atoms, 3×3×3 k-mesh): 31 s on 16 vCPUs (AMD EPYC).", "Our DFT code, DD-RSH-CAM's screened stand-in single point with band energies (22 atoms, 3×3×3 k-mesh, bands at 1 k-point): 52 s on 16 vCPUs (AMD EPYC).", "Our DFT code, r²SCAN single point (22 atoms, 32 k-points): 15 s on 4 vCPUs (Intel Xeon).", "Our DFT code, HSE06 single point with band energies (22 atoms, 3×3×3 k-mesh, bands at 1 k-point): 57 s on 16 vCPUs (Intel Xeon).", "Our DFT code, r²SCAN single point with band energies (22 atoms, 54 k-points, bands at 4 k-points): 23 s on 4 vCPUs (Intel Xeon).", "Our DFT code, r²SCAN DFPT Γ-point phonons, permittivity and Born charges with their ground state (22 atoms, 32 k-points, further k-points of its own for the field's response): 36 s on 16 vCPUs (AMD EPYC).", "pydefect, finite-size charge corrections, 38 runs: 1 to 6 s each on 4 vCPUs, summing to 1.7 min.", "Its runs, timed or not, include those on the perfect crystal, and the semilocal search for the defect's structures."]}}